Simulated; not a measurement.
{"material": "amorphous Ti₀.₉Hf₀.₁O₁.₄₅N₀.₃₆ on 4H-SiC", "family": "amorphous insulators on GaN and silicon carbide", "design": {"channel": "4H-SiC", "host": "Ti", "guest": "Hf", "share": 0.1, "nitrogen": 0.2}, "what": "one cell of amorphous Ti₀.₉Hf₀.₁O₁.₄₅N₀.₃₆", "formula": "Hf4Ti34N14O55", "method": "Quenched from the melt with the learned potential PET-MAD, which also gave the vibrations, and relaxed with its cell in r²SCAN (our DFT code). The gap with vibrations is from one snapshot, so its difference from the gap at rest is noisy. A gap is at Γ. It passes over one filled level for every 20 anions, and up to as many empty ones that are spread over fewer than ten atoms. The optical permittivity is from r²SCAN in VASP.", "check_against_measurements": {"summary": "Barriers for holes were compared with 18 photoemission values from three groups, mostly of simple oxides on GaN. A change of insulator within one group's values was 0.63 eV off, against 1.03 eV for predicting no change, but among the metal oxides alone it was hardly better than predicting no change. Barriers for electrons failed the same check (1.6 eV off, no better than no change), and oxynitrides, the interface's own dipole and the other properties are unchecked.", "properties": {"barrier for holes": {"bar": "missed, with an error in a change of 0.63 eV, where 0.5 was allowed and predicting no change gives 1.03", "least_change_taken_as_resolved": "0.65 eV"}}, "failed": {"barrier for electrons": "an error in a change of 1.63 eV, against a bar of 0.50 and 1.60 for predicting no change"}}, "known_limit": "Against 12 measured cases on GaN and SiC, ten of this method's conduction edges were within about 0.8 eV, as often high as low. MgO's was about 3 eV too low, and that of an oxide of Al and Ti 1.5 eV too high. So a change in the barrier for electrons between insulators was no better than predicting none.", "caveats": ["By our own rule, a cell is partly crystallised if its cations' strongest Bragg peak is over half a perfect crystal's. Glassy ones have 0.15 to 0.4 of it, and some lie between.", "The hybrid's gaps of these glasses can miss those of real films by about 2 eV either way. Silica's is 9.9 eV against a measured 8.9 (Afanas'ev and Stesmans, 2000), and MgO's barriers on GaN are 2.3 eV for holes and 0.1 for electrons, against a measured 1.2 and 2.8 (Supardan and colleagues, 2019)."], "quench_ps": 14.7, "partly_crystallised": false, "gap_ev": {"r2scan": 2.561, "hse06": 3.526, "dielectric_dependent_pbe0": 3.601, "dielectric_dependent_pbe0_with_vibrations": 3.491}, "cations": {"Hf": {"anions_around": 6.25, "median_bond_angstrom": 2.153}, "Ti": {"anions_around": 5.588, "median_bond_angstrom": 1.959}}, "largest_force_left_ev_angstrom": 0.026, "structure_from_learned_potential": {"lattice_angstrom": [[10.849, 0.0, 0.0], [0.0, 10.849, 0.0], [0.0, 0.0, 10.849]], "sites_fractional": [["Ti", 0.6405, 0.311, 0.4337], ["Ti", 0.7104, 0.4877, 0.693], ["Hf", 0.3538, 0.1629, 0.5123], ["O", 0.4665, 0.2047, 0.6727], ["O", 0.3781, 0.7793, 0.6923], ["Ti", 0.0397, 0.2085, 0.0288], ["O", 0.7467, 0.8305, 0.1525], ["Ti", 0.6249, 0.2165, 0.9694], ["N", 0.796, 0.8648, 0.9197], ["O", 0.7877, 0.6946, 0.3596], ["O", 0.0405, 0.2761, 0.199], ["Ti", 0.7435, 0.7228, 0.0229], ["O", 0.7534, 0.5145, 0.8632], ["Ti", 0.6361, 0.2225, 0.7021], ["N", 0.6093, 0.3709, 0.5962], ["O", 0.0234, 0.6531, 0.45], ["O", 0.4473, 0.559, 0.5392], ["O", 0.5326, 0.3571, 0.0666], ["O", 0.8557, 0.4254, 0.2203], ["Ti", 0.5762, 0.9286, 0.5268], ["O", 0.9757, 0.8279, 0.258], ["Ti", 0.1216, 0.4007, 0.8602], ["N", 0.7095, 0.2417, 0.2689], ["N", 0.1202, 0.0358, 0.1467], ["O", 0.6148, 0.8444, 0.6812], ["Ti", 0.8583, 0.0592, 0.5705], ["Ti", 0.8172, 0.8619, 0.3166], ["Ti", 0.6354, 0.6352, 0.4121], ["O", 0.9778, 0.1636, 0.6488], ["Hf", 0.4314, 0.3978, 0.6771], ["Ti", 0.1313, 0.0951, 0.7293], ["O", 0.9806, 0.7003, 0.7324], ["O", 0.6978, 0.472, 0.3748], ["N", 0.278, 0.2638, 0.0839], ["O", 0.676, 0.6207, 0.5891], ["O", 0.7499, 0.3149, 0.042], ["Ti", 0.119, 0.7406, 0.3306], ["O", 0.199, 0.0969, 0.5806], ["O", 0.6922, 0.117, 0.841], ["Ti", 0.0644, 0.6493, 0.0574], ["Ti", 0.6074, 0.095, 0.2731], ["O", 0.6591, 0.9584, 0.3644], ["O", 0.3015, 0.0658, 0.7934], ["O", 0.5332, 0.1753, 0.4185], ["Ti", 0.4871, 0.9793, 0.0491], ["Ti", 0.3129, 0.2074, 0.9095], ["O", 0.3117, 0.0158, 0.0296], ["Ti", 0.7079, 0.947, 0.7829], ["O", 0.4701, 0.1518, 0.9619], ["N", 0.5232, 0.5533, 0.7657], ["Ti", 0.8837, 0.2583, 0.3185], ["O", 0.5428, 0.7706, 0.4771], ["O", 0.0373, 0.5926, 0.2276], ["O", 0.4493, 0.0741, 0.2121], ["O", 0.4475, 0.8364, 0.1319], ["Ti", 0.1823, 0.8878, 0.0408], ["Ti", 0.0262, 0.5872, 0.6212], ["O", 0.2737, 0.8222, 0.9134], ["O", 0.1413, 0.5546, 0.9498], ["O", 0.8647, 0.0258, 0.2286], ["N", 0.3959, 0.5522, 0.0844], ["O", 0.6907, 0.5419, 0.0913], ["O", 0.1547, 0.8962, 0.3763], ["Ti", 0.9224, 0.5323, 0.3415], ["O", 0.7964, 0.3199, 0.7166], ["Ti", 0.8404, 0.4534, 0.9991], ["Ti", 0.9547, 0.8462, 0.8143], ["N", 0.6496, 0.0618, 0.0876], ["O", 0.898, 0.6251, 0.0258], ["O", 0.26, 0.1715, 0.3407], ["O", 0.8694, 0.5016, 0.5905], ["O", 0.1911, 0.5845, 0.5988], ["Ti", 0.135, 0.3008, 0.3341], ["O", 0.2496, 0.4238, 0.2917], ["Ti", 0.3657, 0.9016, 0.8041], ["Hf", 0.2897, 0.5193, 0.4612], ["O", 0.0379, 0.8135, 0.9829], ["Ti", 0.2809, 0.1178, 0.1733], ["N", 0.3082, 0.3476, 0.5376], ["Ti", 0.9173, 0.3262, 0.5978], ["O", 0.0517, 0.4225, 0.7097], ["N", 0.8609, 0.9434, 0.7034], ["N", 0.1327, 0.2103, 0.8762], ["O", 0.0147, 0.1481, 0.3821], ["Ti", 0.5125, 0.6852, 0.6517], ["O", 0.5309, 0.6439, 0.2799], ["O", 0.5836, 0.3295, 0.8375], ["Ti", 0.3942, 0.6893, 0.1947], ["O", 0.195, 0.755, 0.1454], ["O", 0.2814, 0.6706, 0.3383], ["O", 0.3139, 0.3634, 0.833], ["N", 0.8065, 0.2392, 0.4841], ["Ti", 0.662, 0.4013, 0.1962], ["O", 0.8892, 0.9424, 0.4536], ["N", 0.9892, 0.3703, 0.9715], ["Hf", 0.5478, 0.5244, 0.9545], ["O", 0.9128, 0.1046, 0.9976], ["O", 0.5945, 0.7043, 0.9622], ["Ti", 0.0406, 0.9989, 0.2977], ["O", 0.5059, 0.3865, 0.2878], ["O", 0.4315, 0.9889, 0.5447], ["N", 0.9992, 0.3887, 0.417], ["Ti", 0.8047, 0.9909, 0.0668], ["O", 0.0878, 0.9453, 0.7827], ["O", 0.5133, 0.9281, 0.8852], ["Ti", 0.3832, 0.3987, 0.164], ["O", 0.6818, 0.065, 0.6119]]}, "structure_after_r2scan": {"lattice_angstrom": [[11.042, 0.017, 0.065], [0.017, 10.737, -0.081], [0.065, -0.081, 10.906]], "sites_fractional": [["Ti", 0.643, 0.3086, 0.4383], ["Ti", 0.7132, 0.4901, 0.6885], ["Hf", 0.3534, 0.1631, 0.508], ["O", 0.4685, 0.2053, 0.6743], ["O", 0.382, 0.7829, 0.6932], ["Ti", 0.0334, 0.2099, 0.0227], ["O", 0.7559, 0.8361, 0.1527], ["Ti", 0.6223, 0.2162, 0.976], ["N", 0.798, 0.8632, 0.921], ["O", 0.779, 0.702, 0.3607], ["O", 0.0299, 0.2798, 0.1899], ["Ti", 0.749, 0.7224, 0.0246], ["O", 0.7541, 0.5172, 0.8593], ["Ti", 0.6313, 0.2222, 0.7096], ["N", 0.6118, 0.3702, 0.601], ["O", 0.0166, 0.6614, 0.4486], ["O", 0.4431, 0.5619, 0.5462], ["O", 0.5345, 0.3568, 0.068], ["O", 0.8471, 0.4191, 0.2484], ["Ti", 0.5782, 0.9334, 0.5281], ["O", 0.9739, 0.8296, 0.2573], ["Ti", 0.1197, 0.4011, 0.8563], ["N", 0.7005, 0.2393, 0.267], ["N", 0.1217, 0.0339, 0.1458], ["O", 0.6164, 0.848, 0.6813], ["Ti", 0.8583, 0.0541, 0.5802], ["Ti", 0.8175, 0.8619, 0.3184], ["Ti", 0.631, 0.6393, 0.411], ["O", 0.9791, 0.162, 0.6466], ["Hf", 0.4339, 0.4006, 0.6791], ["Ti", 0.1328, 0.0975, 0.7298], ["O", 0.986, 0.7006, 0.7325], ["O", 0.671, 0.4701, 0.3765], ["N", 0.2804, 0.2613, 0.0849], ["O", 0.6743, 0.6203, 0.5866], ["O", 0.7513, 0.3133, 0.0442], ["Ti", 0.1194, 0.7414, 0.3294], ["O", 0.2032, 0.0994, 0.5835], ["O", 0.6893, 0.1152, 0.8426], ["Ti", 0.0631, 0.6474, 0.0581], ["Ti", 0.6017, 0.0926, 0.2738], ["O", 0.6594, 0.9578, 0.3628], ["O", 0.2994, 0.0656, 0.7952], ["O", 0.5334, 0.1743, 0.4195], ["Ti", 0.4869, 0.9761, 0.048], ["Ti", 0.3152, 0.2086, 0.91], ["O", 0.314, 0.0103, 0.0296], ["Ti", 0.7065, 0.9434, 0.7892], ["O", 0.4699, 0.1507, 0.9616], ["N", 0.5274, 0.5568, 0.769], ["Ti", 0.8745, 0.2448, 0.3066], ["O", 0.5417, 0.7732, 0.4809], ["O", 0.0442, 0.5871, 0.2257], ["O", 0.4485, 0.0736, 0.2097], ["O", 0.4466, 0.8353, 0.1311], ["Ti", 0.1791, 0.8866, 0.0383], ["Ti", 0.0281, 0.5879, 0.6157], ["O", 0.2695, 0.816, 0.9111], ["O", 0.1413, 0.5521, 0.9503], ["O", 0.8667, 0.0431, 0.2288], ["N", 0.3974, 0.5542, 0.0837], ["O", 0.6936, 0.538, 0.0932], ["O", 0.1521, 0.8983, 0.3757], ["Ti", 0.9441, 0.5238, 0.3471], ["O", 0.7976, 0.3194, 0.7109], ["Ti", 0.8354, 0.4517, 0.9897], ["Ti", 0.9569, 0.8469, 0.816], ["N", 0.6493, 0.0598, 0.0867], ["O", 0.8983, 0.6198, 0.0288], ["O", 0.261, 0.1704, 0.3396], ["O", 0.8724, 0.5024, 0.5861], ["O", 0.1882, 0.5844, 0.5868], ["Ti", 0.1304, 0.2961, 0.3218], ["O", 0.2526, 0.4188, 0.2906], ["Ti", 0.3633, 0.9005, 0.809], ["Hf", 0.295, 0.5136, 0.4582], ["O", 0.0364, 0.8097, 0.9832], ["Ti", 0.2824, 0.1141, 0.172], ["N", 0.318, 0.3475, 0.5418], ["Ti", 0.9189, 0.3264, 0.5968], ["O", 0.0518, 0.4247, 0.708], ["N", 0.8576, 0.9393, 0.7071], ["N", 0.1364, 0.2132, 0.8771], ["O", 0.0204, 0.1524, 0.375], ["Ti", 0.5141, 0.6853, 0.6537], ["O", 0.5255, 0.6474, 0.2821], ["O", 0.5859, 0.3306, 0.8426], ["Ti", 0.3925, 0.6896, 0.1962], ["O", 0.1919, 0.7557, 0.1443], ["O", 0.2766, 0.6691, 0.3372], ["O", 0.3161, 0.3637, 0.8332], ["N", 0.8137, 0.2495, 0.4736], ["Ti", 0.656, 0.4014, 0.2004], ["O", 0.8886, 0.9487, 0.4522], ["N", 0.9826, 0.3681, 0.9606], ["Hf", 0.549, 0.5253, 0.9572], ["O", 0.9139, 0.101, 0.9911], ["O", 0.6009, 0.7041, 0.9704], ["Ti", 0.0407, 0.9998, 0.2953], ["O", 0.4951, 0.3836, 0.2838], ["O", 0.4346, 0.9913, 0.5458], ["N", 0.0264, 0.3961, 0.4236], ["Ti", 0.8054, 0.9945, 0.0691], ["O", 0.0858, 0.9488, 0.7866], ["O", 0.5116, 0.9228, 0.8859], ["Ti", 0.3802, 0.3979, 0.164], ["O", 0.6858, 0.0703, 0.609]]}, "run_times": ["r²SCAN and HSE06 on the channel's crystal in our DFT code (8 atoms): 8 s on 16 vCPUs (Intel Xeon).", "melt, quench and vibrations of the glass with PET-MAD, 6 runs (107 atoms): 1,695 to 2,465 s each on 4 vCPUs (AMD EPYC).", "r²SCAN relaxation of the glass in our DFT code, 6 runs (107 atoms): 314 to 590 s each on 16 vCPUs (Intel Xeon).", "levels of the glass in our DFT code, once with HSE06 and twice with dielectric-dependent PBE0, 6 runs (107 atoms): 467 to 957 s each on 16 vCPUs (Intel Xeon).", "melt and quench of the insulator on the channel with PET-MAD, 10 runs (286 atoms): 889 to 2,749 s each on 16 vCPUs (AMD EPYC, Intel Xeon).", "r²SCAN relaxation of the stack in our DFT code, 10 runs (382 atoms): 226 to 854 s each on 16 vCPUs (Intel Xeon)."]}